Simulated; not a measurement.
{"film": "amorphous InGaZnO₄", "defect": "one added H", "method": "Plane-wave PAW DFT in VASP 6.6.1, with the potentials In_d, Ga_d_GW, Zn, O and H, at 450 eV, in a periodic amorphous cell of about 72 metal atoms, made self-consistent at the one k-point (¼, ¼, ¼). Each run begins with a rough one in PBEsol, which in a charged cell gives a BRMIX warning, as it starts from neutral atoms. Every run is a single point at a structure that r²SCAN relaxed in our DFT code, in a cell that a learned potential had quenched. A defect's structure is a minimum from a search about one site. It needn't be the lowest there, nor its charge the stable one. The cell has one defect for about 100 O, and a uniform background cancels any charge. Its O are matched to the perfect film's by the least movement, which also names any vacant site, and a distance from the defect is from the nearest of that site and its H. r²SCAN and LAK are meta-GGAs, and HSE06 is a screened hybrid. A quadrupole coupling, as NMR sees it, is C_Q = eQV_zz/h, where V_zz is the largest principal value in size of the electric field gradient at the nucleus, with the atoms at rest and no spin. η is that tensor's asymmetry, from 0 to 1, and near 1 the sign of C_Q means little. Q is 2.85783 for ²H, −25.58 for ¹⁷O, 772 for ¹¹⁵In, 107 for ⁷¹Ga and 122 for ⁶⁷Zn, in mb (Pyykkö, Mol. Phys. 116, 1328, 2018), the last good to 8%. The cores are frozen, so their polarisation is left out. The atoms described are any H, any hydroxyl's O, the nearest metal to any H on metal and, where electrons are trapped, the nearby metal or pair of metals whose spheres gain most s electrons in r²SCAN. Beside an H, those must also match the metals that hold the electrons in our DFT code. If that leaves no O or no metal, the most changed one is added, which is that within 4 Å whose 1s level the defect moves most, up or down. In, Ga and Zn count as bonded to O within 2.65, 2.35 and 2.5 Å, and to H within 2.45, 2.2 and 2.25, and H to O within 1.3.", "film's_making": "The film is modelled by 8 cubic, periodic and stoichiometric cells of 168 atoms, with no surface and no hydrogen of their own. A learned potential cooled each from a melt, at 10 K/ps from 1,900 to 700 K, at no pressure. r²SCAN relaxed the cells to zero pressure, though a cube keeps a shear stress of about 1 GPa, and aged them: it put a vacancy (neutral, and +2) or a proton at each O, or a hydride beside each metal atom, relaxed, undid that and relaxed again, and kept any form that was over 0.04 eV lower with no O–O or metal–metal bond. A wider search can still find lower ones. A sputtered or ALD film isn't made so, and its structure may differ.", "known_errors": "Against PySCF's r²SCAN with all electrons in 11 small molecules, the gradients at In, Ga and Zn were on average 10 to 12% too small with the usual potentials, and 2 to 4% with semicore ones, which free the next s and p shells. With either they were about 4% too small at O, and 3% too large at H. In four cells of amorphous InGaZnO₄, semicore potentials raised In's by 10%, Ga's by 9% and Zn's by 4%. No value here is corrected for that. In five defects' cells with the usual potentials, a cutoff of 600 eV or four k-points moved an element's in r²SCAN by under 1% on average. No larger cell was tried, and no second code has repeated a film.", "lab_check": "Against seven measured couplings of Zn, Ga and O in crystalline oxides and hydroxides, r²SCAN's median miss was 20%, which misses our bar of 15%, LAK's 20% and HSE06's 18%. r²SCAN's were 20 to 26% too small at three Ga, 43% at the one Zn, and up to 17% too large at three O. With semicore potentials, which we tried afterwards, its median miss was 18%. We found none at In or H, or in a film.", "series": "Quadrupole couplings: added H atoms in amorphous InGaZnO₄", "cell": {"name": "cell 8, site 160", "atoms_with_no_defect": "In24 Ga24 Zn24 O96", "side_Å": 12.92, "film's_density_g/cm³": 5.84}, "charge": "−1", "hydrogen_is": "H on metal", "atoms_within_4_Å_of_the_defect_or_described_below,_by_their_numbers_in_this_cell,_xyz_in_Å": "H 168: 0.00 0.00 0.00; Zn 57: 1.46 0.61 0.51; Zn 58: -1.35 -0.07 1.00; O 135: -2.55 -0.31 -0.50; Ga 25: -1.98 0.68 -1.92; O 149: 0.93 2.14 1.70; O 165: 2.23 -0.61 1.79; O 85: 2.77 0.88 -0.88; O 84: -0.65 0.10 -2.99; O 160: -1.16 -0.54 2.88; O 103: -2.10 1.72 1.64; O 127: 0.16 -3.11 -1.28; Zn 53: -0.66 1.65 2.92; Ga 42: 1.67 -2.36 1.90; O 141: -0.01 -3.03 1.70; In 11: -0.34 -1.96 -2.86; O 95: -2.09 2.46 -1.52; Ga 45: -0.78 -3.62 0.15; Zn 52: -2.05 3.20 0.31; O 130: -2.53 -2.91 0.30; Ga 36: -3.17 -1.94 -1.10; Ga 27: 2.51 2.46 -1.77; O 121: 1.01 2.62 -2.76", "about_this_form": ["This form came from a search for H on metal, which usually isn't the lowest at this charge: in r²SCAN a hydroxyl beside a metal–metal bond is often lower.", "The film doesn't go back once this defect is undone, so its changes include a lasting rearrangement."], "nuclei": [{"nucleus": "²H of atom 168", "is": "an H on metal", "neighbours_(and_how_many_O_each_metal_has)": "Zn at 1.66 Å (3 O), Zn at 1.69 Å (3 O); nearest O at 2.62 and 2.89 Å", "C_Q_MHz": {"r²SCAN": 0.062, "LAK": 0.064, "HSE06": 0.064}, "η": {"r²SCAN": 0.45, "LAK": 0.45, "HSE06": 0.45}}, {"nucleus": "¹⁷O of atom 85", "is": "the most changed O within 4 Å", "neighbours_(and_how_many_O_each_metal_has)": "Ga at 1.83 Å (4 O), Zn at 1.93 Å (3 O), Zn at 2.01 Å (4 O)", "from_the_defect_Å": 3.04, "in_the_perfect_film": "Ga at 1.85 Å (4 O), Zn at 1.95 Å (4 O), Zn at 2.07 Å (4 O), In at 2.53 Å (6 O)", "moved_from_there_Å": 0.46, "in_the_perfect_film_in_r²SCAN": {"C_Q_MHz": -2.85, "η": 0.66}, "C_Q_MHz": {"r²SCAN": 4.79, "LAK": 4.4, "HSE06": 4.99}, "η": {"r²SCAN": 0.63, "LAK": 0.66, "HSE06": 0.64}}, {"nucleus": "⁶⁷Zn of atom 57", "is": "the nearest metal to an H on metal", "neighbours": "O at 1.92, 1.93 and 2.01 Å; H at 1.66 Å; nearest metal Zn at 2.93 Å", "from_the_defect_Å": 1.66, "in_the_perfect_film": "O at 1.91, 1.95, 1.99 and 2.07 Å; nearest metal In at 3.00 Å", "moved_from_there_Å": 0.77, "in_the_perfect_film_in_r²SCAN": {"C_Q_MHz": 32.9, "η": 0.21}, "C_Q_MHz": {"r²SCAN": 10.3, "LAK": 10.3, "HSE06": 10.7}, "η": {"r²SCAN": 0.69, "LAK": 0.69, "HSE06": 0.69}}], "other_atoms_within_4_Å": {"columns": "the atom (and its neighbours), its distance from the defect in Å, C_Q in MHz in the perfect film in r²SCAN, the same here in r²SCAN, LAK and HSE06, and η here in r²SCAN", "rows": ["Zn 58 (3 O and 1 H, was 4 O) 1.69 30.4 -21.1 -21.4 -21.8 0.97", "O 135 (Ga2Zn) 2.61 4.86 4.26 4.01 4.43 0.15", "Ga 25 (4 O) 2.84 22.6 23.6 23.7 24.7 0.57", "O 149 (InZn3) 2.89 -2.48 -2.29 -2.21 -2.36 0.31", "O 165 (GaZn2) 2.92 5.23 2.64 2.44 2.80 0.11", "O 84 (InGaZn) 3.06 5.44 5.59 5.14 5.82 0.40", "O 160 (InZn3) 3.15 -2.50 -2.77 -2.55 -2.94 0.61", "O 103 (InZn3) 3.17 1.85 1.63 1.50 1.72 0.62", "O 127 (InGa) 3.37 -6.05 -5.67 -5.25 -5.98 0.53", "Zn 53 (5 O) 3.42 -24.5 -24.6 -25.1 -25.6 0.36", "Ga 42 (4 O) 3.46 11.9 -17.2 -17.2 -18.1 0.51", "O 141 (InGa2) 3.47 4.66 5.18 4.78 5.39 0.43", "In 11 (5 O) 3.49 308 268 266 282 0.26", "O 95 (InGaZn2) 3.57 3.13 2.93 2.83 3.02 0.72", "Ga 45 (4 O) 3.70 19.1 19.6 19.6 20.4 0.60", "Zn 52 (4 O) 3.81 -15.2 -17.6 -17.8 -18.6 0.44", "O 130 (Ga2Zn) 3.87 5.13 5.13 4.91 5.23 0.12", "Ga 36 (4 O) 3.88 14.3 -11.3 -11.4 -11.7 0.62", "Ga 27 (4 O) 3.93 -15.5 -14.3 -14.4 -15.2 0.67", "O 121 (GaZn2) 3.93 4.54 4.47 4.08 4.65 0.44"]}, "run_times": ["r²SCAN ground state, with core levels and field gradients, in VASP, 2 runs (168 to 169 atoms): 492 to 903 s each on 16 vCPUs (AMD EPYC).", "LAK ground state, with core levels and field gradients, in VASP (169 atoms): 818 s on 16 vCPUs (AMD EPYC).", "HSE06 ground state, with core levels and field gradients, in VASP (169 atoms): 2,604 s on 16 vCPUs (AMD EPYC)."]}